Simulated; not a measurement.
{"subject": "Segregation of B to the coincidence interface of Ru(0001) with Ti-terminated TiN(111)", "series": ["Guests at the coincidence interface of Ru(0001) with Ti-terminated TiN(111), in which the guest changes", "B at the interfaces of Ru (hcp), in which the other material or the faces that meet changes"], "method": "Plane-wave PAW r²SCAN, at a cutoff of 510 eV, with no spin–orbit coupling, zero-point energy or entropy. The periodic cell has 187 sites and one guest for every 1.01 nm² of the interface, 10.8 Å from its images. Its size is fixed, and its second interface, whose atoms are held, is 12.9 Å away across the Ru. The learned potential PET-MAD proposed forms at the interface from 72 starts. r²SCAN relaxed 6 of those forms, mostly the likeliest to be lowest. The perfect crystal, in a cell of 96 sites, was searched likewise. The starts had the guest both on sites and in holes, and an atom that it replaces goes to the perfect crystal. A guest beside a vacancy wasn't tried, and a large one may lie lower there. Nor was it tried on the sites of the TiN or inside that, where it may lie lower. Relaxations ran to 0.015 eV/Å, looser than the program's default, on 4 k-points with a Gaussian smearing of 0.25 eV. Each energy is a single point on 25 k-points, at a smearing of 0.15 eV, with a search for lower electronic states, extrapolated to no smearing. In those the program solves a few k-points and interpolates to the rest, which isn't its default, and the search's trials take a coarser mesh. The other cells' meshes are about as dense. The other methods are such single points on r²SCAN's lowest structures, scaled to their own volume of Ru: PBEsol (480 eV, lengths × 0.9954) and RPBE (480 eV, lengths × 1.0116). Neighbours are an element's atoms up to 1.25 times as far as its nearest. A segregation energy is a form's energy less that of the guest's lowest form in the perfect crystal, so a negative one means that the interface binds it. Whether the guest would dissolve or precipitate isn't tested.", "known_errors": "In our tests on 6 cases at interfaces, twice the area moved the lowest segregation energy by 0.04 eV on average (8% of the mean size, and at most 0.11 eV), and the change in the work of separation by 0.07 eV on average (8% of the mean size, and at most 0.18 eV). Harder searches on other potentials found a form over 0.05 eV lower, in the bulk or at the interface, in none of 20 random cases, and on the faces in 4 of 20. None of those tests had a compound wire or SiO2. ", "lab_check": "Too few measurements could be compared to pass or fail our segregation energies at interfaces. Against the only one, a loosely measured enthalpy at Al's interface with Al₂O₃, r²SCAN bound the guest too weakly, by 57% of the measured size.", "clean_interface": {"method": "r²SCAN", "surface_cells_of_wire_and_partner": [16, 13], "angle_between_their_shortest_lattice_vectors_deg": 13.9, "wire_strain_percent": 0, "partner_principal_strains_percent": [0.3, 0.3], "wire_thickness_A": 12.9, "partner_thickness_A": 9.5, "wire_atoms_in_a_full_layer": 16, "wire_atoms_added_at_the_interface": 0, "wires_outer_layers": [{"atoms": 16, "spacing_from_the_partners_first_layer_A": 2.24}], "pairs_across_the_interface": {"Ru-N": {"shortest_A": 3.45}, "Ru-Ti": {"shortest_A": 2.41, "within_3.67_A": {"pairs_per_nm2": 53.3, "mean_A": 2.99}}}, "work_of_separation_J_m2": 5.19, "work_of_parting_one_layer_within_the_wire_J_m2": 4.95, "found_by": "learned potentials' searches over translations and the number of the wire's atoms, with the lowest forms relaxed in r²SCAN. The orientation and termination were chosen, and the interface was kept sharp."}, "in_the_perfect_crystal": [{"form": "interstitial", "r²SCAN": {"nearest_site_of_the_clean_cell_A": 1.89, "guest_to_neighbours_A": {"Ru": [2.02, 2.02, 2.02, 2.02, 2.02, 2.02]}, "guest_Voronoi_volume_A3": 8.2, "largest_move_of_the_host_A": 0.13, "guest_Bader_charge_e": -0.12, "guest_Hirshfeld_moment_muB": 0.0}, "PBEsol": {"guest_Hirshfeld_moment_muB": 0.0}, "RPBE": {"guest_Hirshfeld_moment_muB": 0.0}}, {"form": "in place of Ru", "r²SCAN": {"site_without_the_guest": {"neighbours": "12 Ru at a mean 2.67 Å", "Voronoi_volume_A3": 13.5}, "guest_off_that_site_A": 0.63, "guest_to_neighbours_A": {"Ru": [2.19, 2.2, 2.45, 2.46, 2.48, 2.48]}, "guest_Voronoi_volume_A3": 12.8, "largest_move_of_the_host_A": 0.06, "guest_Bader_charge_e": -0.16, "guest_Hirshfeld_moment_muB": 0.0, "above_the_lowest_eV": 1.07}}], "at_the_interface": [{"form": "interstitial, on the plane", "such_places_per_nm2": 2.96, "r²SCAN": {"nearest_site_of_the_clean_cell_A": 1.63, "guest_to_neighbours_A": {"Ru": [1.94, 2.01, 2.03], "Ti": [2.11, 2.23, 2.23]}, "guest_Voronoi_volume_A3": 9.1, "largest_move_of_the_host_A": 0.31, "guest_Bader_charge_e": -0.65, "guest_Hirshfeld_moment_muB": 0.0, "segregation_energy_eV": -1.11}, "PBEsol": {"guest_Hirshfeld_moment_muB": 0.0}, "RPBE": {"guest_Hirshfeld_moment_muB": 0.0}}, {"form": "interstitial, 2.0 Å from the plane", "such_places_per_nm2": 2.96, "r²SCAN": {"nearest_site_of_the_clean_cell_A": 1.79, "guest_to_neighbours_A": {"Ru": [2.02, 2.02, 2.03, 2.05, 2.07, 2.1]}, "guest_Voronoi_volume_A3": 8.6, "largest_move_of_the_host_A": 0.24, "guest_Bader_charge_e": -0.14, "guest_Hirshfeld_moment_muB": 0.0, "segregation_energy_eV": -0.84}}, {"form": "interstitial, 0.2 Å from the plane", "such_places_per_nm2": 2.96, "r²SCAN": {"nearest_site_of_the_clean_cell_A": 1.6, "guest_to_neighbours_A": {"Ru": [1.93, 1.96, 2.13], "Ti": [2.13, 2.14, 2.4]}, "guest_Voronoi_volume_A3": 9.4, "largest_move_of_the_host_A": 0.34, "guest_Bader_charge_e": -0.6, "guest_Hirshfeld_moment_muB": 0.0, "segregation_energy_eV": -0.79}}, {"form": "interstitial, 2.0 Å from the plane", "such_places_per_nm2": 2.96, "r²SCAN": {"nearest_site_of_the_clean_cell_A": 1.83, "guest_to_neighbours_A": {"Ru": [2.01, 2.02, 2.02, 2.06, 2.06, 2.08]}, "guest_Voronoi_volume_A3": 8.5, "largest_move_of_the_host_A": 0.19, "guest_Bader_charge_e": -0.13, "guest_Hirshfeld_moment_muB": 0.0, "segregation_energy_eV": -0.76}}, {"form": "interstitial, on the plane", "such_places_per_nm2": 0.99, "r²SCAN": {"nearest_site_of_the_clean_cell_A": 1.91, "guest_to_neighbours_A": {"Ru": [2.01, 2.01, 2.02], "Ti": [2.19, 2.19, 2.19]}, "guest_Voronoi_volume_A3": 9.8, "largest_move_of_the_host_A": 0.11, "guest_Bader_charge_e": -0.63, "guest_Hirshfeld_moment_muB": 0.0, "segregation_energy_eV": -0.69}}, {"form": "in place of Ru, 1.6 Å from the plane", "such_places_per_nm2": 2.96, "r²SCAN": {"site_without_the_guest": {"neighbours": "1 Ti at a mean 2.41 Å and 9 Ru at a mean 2.66 Å", "Voronoi_volume_A3": 14.1}, "guest_off_that_site_A": 0.69, "guest_to_neighbours_A": {"Ru": [2.15, 2.3, 2.32, 2.34, 2.36, 2.57], "Ti": [2.46]}, "guest_Voronoi_volume_A3": 12.0, "largest_move_of_the_host_A": 0.28, "guest_Bader_charge_e": -0.4, "guest_Hirshfeld_moment_muB": 0.0, "segregation_energy_eV": -0.45}}], "lowest_form": {"segregation_energy_eV": {"r²SCAN": -1.11, "PBEsol": -1.15, "RPBE": -1.01}, "agreement": "The methods agree on the sign. In r²SCAN, PBEsol and RPBE the interface binds the guest. They span 0.14 eV, or 12% of the largest."}, "cohesion": {"method": "The cell is parted between its two materials by 13 Å of vacuum, with a dipole correction, and relaxed. The change in the work of separation is the guest's energy on the faces less that in its lowest form at the interface (Rice and Wang's measure), so a positive one strengthens it and a negative one embrittles it. This is ideal brittle parting, with no plasticity, and it matters only as far as the guest gathers there. r²SCAN relaxed 5 of the potential's forms on the faces. The two materials stay joined at the cell's second interface.", "lab_check": "This sort missed its lab check, of the sign of a guest's effect on adhesion. With the guest in the lowest form that counted on either face, r²SCAN (in some cases r²SCAN+rVV10) had the right sign in 12 of 13 cases where it lowers a measured adhesion, and in 6 of 11 where it raises one (3 of 11 before we found values on oxides' faces unsound, and stopped counting them). With the guest kept on the wire's face those were 9 of 13 and 9 of 11. Most of the measurements are loose, and a bare face can be far more reactive than a real one.", "doubts": ["Some of these results are doubtful; see the notes after them."], "with_the_guest_on_the_face_of_the_wire": {"form": "added, 1.2 Å beyond the outermost plane of the face of Ru", "r²SCAN": {"guest_to_neighbours_A": {"Ru": [2.01, 2.01, 2.01]}, "largest_move_of_the_host_A": 0.12, "guest_Bader_charge_e": 0.02, "guest_Hirshfeld_moment_muB": 0.0, "change_in_work_function_eV": 0.13, "segregation_energy_eV": -1.23}, "PBEsol": {"guest_Hirshfeld_moment_muB": 0.0}, "RPBE": {"guest_Hirshfeld_moment_muB": 0.0}, "change_in_work_of_separation_eV_per_guest": {"r²SCAN": -0.12, "PBEsol": -0.01, "RPBE": 0.03}, "at_this_coverage": {"r²SCAN": {"J_m2": -0.02, "percent_of_the_clean_work": -0.4}}, "agreement": "In r²SCAN it lowers the work of separation of the interface. In PBEsol and RPBE the value is within 0.05 eV of zero. They span 0.15 eV, or 125% of the largest."}, "with_the_guest_on_the_face_of_the_other_material": {"form": "added, 1.4 Å beyond the outermost plane of the face of TiN", "r²SCAN": {"guest_to_neighbours_A": {"Ti": [2.14, 2.14, 2.14]}, "largest_move_of_the_host_A": 0.06, "guest_Bader_charge_e": -1.34, "guest_Hirshfeld_moment_muB": 0.12, "change_in_work_function_eV": 0.16, "segregation_energy_eV": -0.28}, "PBEsol": {"guest_Hirshfeld_moment_muB": 0.03}, "RPBE": {"guest_Hirshfeld_moment_muB": 0.06}, "change_in_work_of_separation_eV_per_guest": {"r²SCAN": 0.83, "PBEsol": 0.88, "RPBE": 0.83}, "at_this_coverage": {"r²SCAN": {"J_m2": 0.13, "percent_of_the_clean_work": 2.5}}, "agreement": "The methods agree on the sign. In r²SCAN, PBEsol and RPBE it raises the work of this parting, which isn't the easiest. They span 0.05 eV, or 6% of the largest."}, "notes_on_the_results": {"doubts": ["In r²SCAN, PBEsol and RPBE, on the faces, the cell without the guest is magnetic, and the guest can change its moments.", "The clean Ru parts more easily within itself, so this isn't where the joint would break, and its own atoms may also gain by staying on the other face."]}}, "structure": {"about": "The lowest form at the interface, relaxed in r²SCAN, in Å, from the guest outwards. The interface is normal to z.", "cell": [[10.817, 0.0, 0.0], [-5.409, 9.368, 0.0], [5.409, -3.123, 22.366]], "atoms": "B 0.00 0.00 0.00; Ru -1.39 0.77 -1.11; Ru 0.14 -1.72 -1.02; Ru 1.58 0.80 -1.00; Ti 1.50 -0.51 1.39; Ti -0.56 1.73 1.29; Ti -1.40 -1.15 1.31; N 1.06 1.21 2.49; N 0.23 -1.66 2.50; N -1.84 0.53 2.45; Ru 0.15 -0.05 -3.15; Ru -2.61 -1.62 -0.99; Ru 0.16 3.08 -0.97; Ru 2.81 -1.58 -0.97; Ti 2.28 2.40 1.26; Ti 0.62 -3.31 1.29; Ti -0.20 0.03 3.68; Ti -3.44 1.06 1.26; Ru -2.56 2.99 -1.00; Ru -1.18 2.30 -3.15; Ru -2.60 -0.09 -3.17; Ru -1.22 -2.39 -3.11; N 3.17 -0.95 2.47; Ru 1.51 2.31 -3.12; Ru -3.99 0.68 -1.08; Ru -1.15 -3.93 -0.98; Ru 1.51 -2.41 -3.12; Ru 2.84 -0.05 -3.13; N -1.04 3.42 2.43; N -2.67 -2.38 2.45; Ru 4.16 0.79 -1.06; Ru 1.50 -3.99 -0.98; Ru 2.92 3.14 -0.98; Ti 4.42 0.17 1.27; Ti 2.73 0.76 3.64; Ti 3.58 -2.64 1.24; Ti 1.90 -2.13 3.67; Ti 0.62 2.92 3.65; Ti -1.02 -2.86 3.65; Ti -3.11 -0.69 3.63; Ti -2.33 -4.04 1.24; Ti -2.29 2.21 3.63; Ti -2.68 3.93 1.26; N 3.96 1.91 2.40; N 2.29 -3.78 2.45; N 1.87 4.09 2.42; N 1.46 -0.44 4.91; N -0.63 -4.52 2.43; N -0.63 1.72 4.89; N -1.45 -1.17 4.90; N -4.72 -0.20 2.40; N -3.96 2.71 2.38; Ru -1.20 0.72 -5.24; Ru 0.16 -1.63 -5.24; Ru 1.50 0.73 -5.24; Ru -3.90 2.27 -3.18; Ru 0.15 4.63 -3.10; Ru -3.94 -2.40 -3.13; Ru 4.19 -2.42 -3.12; Ru 5.45 -1.59 -0.97; Ru 4.18 -4.00 -0.96; N 2.29 2.43 4.87; N 0.63 -3.33 4.89; Ru -2.56 -1.64 -5.27; N -3.53 1.00 4.86; Ru 0.16 3.07 -5.27; Ru -2.55 4.61 -3.13; Ru -5.22 3.06 -1.11; Ru -5.30 -0.07 -3.17; Ru 2.86 -1.63 -5.25; Ti 4.81 -1.41 3.64; Ti 3.54 3.63 3.63; Ti 1.05 -5.01 3.62; Ti 1.03 1.24 6.13; Ti 0.21 -1.64 6.16; Ti -1.88 0.52 6.13; Ti -5.18 1.48 3.59; N 5.24 -3.09 2.42; N 4.39 0.28 4.86; N 3.56 -2.60 4.89; Ru -2.53 3.06 -5.25; Ru -3.91 0.71 -5.26; Ti -5.70 3.19 1.26; N -2.70 3.89 4.87; Ti 3.96 -4.27 3.64; Ti 6.50 -1.90 1.24; Ti 3.12 -0.92 6.13; Ti -1.06 3.41 6.11; Ti -2.70 -2.37 6.12; N -0.26 0.04 7.35; Ru 0.17 -0.07 -7.42; Ti 5.64 -4.77 1.25; Ti 3.95 1.95 6.11; Ti 2.29 -3.80 6.12; Ru -5.27 -1.64 -5.25; Ru -1.19 5.40 -5.24; Ti -0.62 -4.53 6.13; Ru -5.25 4.63 -3.15; Ru -6.61 2.31 -3.17; Ti -3.96 2.69 6.11; Ru -2.53 -0.09 -7.40; N 2.70 0.78 7.31; Ru -1.18 2.27 -7.41; N 1.88 -2.08 7.35; Ru -1.17 -2.42 -7.40; Ru 1.52 2.28 -7.41; N 0.59 2.92 7.32; Ru 2.85 -0.06 -7.40; Ru 1.52 -2.41 -7.41; N -1.02 -2.88 7.35; Ru 6.88 -3.92 -0.96; N -2.33 2.21 7.30; N -3.15 -0.69 7.31; Ru -5.25 3.07 -5.27; N -5.61 3.16 4.85; N 6.47 -1.89 4.87; Ru -3.89 5.41 -5.24; Ru -6.62 0.72 -5.25; Ti 6.89 -3.58 3.64; Ti 6.04 -0.20 6.11; Ti 5.21 -3.08 6.11; Ti 1.43 -0.33 8.48; Ru -3.87 2.27 -7.39; Ti -0.68 1.74 8.50; Ti -1.54 -1.23 8.48; Ru -3.89 -2.42 -7.41; Ru 0.17 4.62 -7.41; N 5.62 -4.77 4.88; N 4.80 -1.38 7.30; Ru 4.22 -2.41 -7.41; N 3.54 3.62 7.30; N 1.05 -5.01 7.31; Ru -5.25 -0.08 -7.38; Ru -2.53 4.62 -7.41; Ti 2.26 2.48 8.51; Ti 0.72 -3.35 8.48; Ti -3.58 1.00 8.46; N 5.61 1.48 7.28; N 3.96 -4.26 7.32; Ti 4.37 0.31 8.46; Ti 3.57 -2.57 8.50; Ru -1.19 0.69 -9.51; Ru 1.51 0.72 -9.52; Ru 0.18 -1.63 -9.54; Ru -7.97 4.65 -3.12; Ru -2.51 -1.66 -9.52; Ru 0.18 3.05 -9.53; Ru -6.61 5.41 -5.23; Ru -7.97 3.08 -5.24; Ru 2.88 -1.61 -9.52; Ru -6.59 2.28 -7.38; Ru -5.22 4.63 -7.40; Ru -3.88 0.68 -9.47; Ru -2.51 3.04 -9.50; Ti 2.74 -5.48 8.51; Ti -5.60 3.14 8.46; N 8.54 -4.06 4.88; N 6.87 -3.59 7.32; Ru 0.31 1.45 10.72; Ti 6.42 -1.92 8.51; Ti 7.28 -5.26 6.11; Ru -1.11 -0.81 10.82; Ru -5.24 -1.64 -9.50; Ru 1.57 -0.92 10.82; Ru -1.17 5.40 -9.53; Ru -2.48 1.47 10.71; Ru 2.97 1.44 10.72; Ru -5.20 3.06 -9.47; Ti 5.61 -4.76 8.49; Ru 0.14 -3.19 10.82; Ru 4.24 -0.88 10.71; Ru 2.83 -3.28 10.72; Ru -6.60 0.72 -9.47; Ru -3.85 5.41 -9.52; Ru -7.93 4.62 -7.41; Ru -9.32 5.40 -5.24; Ru 1.49 -5.58 10.72; Ru 5.61 1.48 10.72; Ru 5.56 -3.20 10.69; Ti 8.53 -4.09 8.50; Ru -7.92 3.06 -9.50; Ru -6.55 5.39 -9.52; Ru 4.28 -5.58 10.69; Ru 6.97 -0.79 10.72; Ru 8.29 -3.09 10.72; Ru 6.98 -5.50 10.69; Ru -9.27 5.38 -9.53; Ru 9.66 -5.52 10.71"}, "run_times": ["relaxations with the learned potential PET-MAD, which propose the guest's sites, 3 runs (96 to 187 atoms): 93 to 480 s each on 16 vCPUs (AMD EPYC).", "r²SCAN relaxation, 4 runs (96 to 187 atoms): 80 to 395 s each on 8 vCPUs (AMD EPYC, Intel Xeon).", "r²SCAN single point, with a search for lower electronic states, in the DFT code, 3 runs (96 to 97 atoms): 664 to 714 s each on 8 vCPUs (AMD EPYC).", "PBEsol stresses of the perfect crystal, for its lattice, in the DFT code (2 atoms): 13 s on 16 vCPUs (AMD EPYC).", "PBEsol single point, with a search for lower electronic states, in the DFT code, 2 runs (96 to 97 atoms): 567 to 578 s each on 8 vCPUs (AMD EPYC, Intel Xeon).", "RPBE stresses of the perfect crystal, for its lattice, in the DFT code (2 atoms): 13 s on 16 vCPUs (AMD EPYC).", "RPBE single point, with a search for lower electronic states, in the DFT code, 2 runs (96 to 97 atoms): 588 to 767 s each on 8 vCPUs (AMD EPYC, Intel Xeon).", "r²SCAN relaxation, 14 runs (187 to 188 atoms): 13 to 51 s each on one H200.", "r²SCAN single point, with a search for lower electronic states, in the DFT code, 9 runs (187 to 188 atoms): 73 to 123 s each on one H200.", "r²SCAN single point, with a search for lower electronic states, in the DFT code (188 atoms): 2,222 s on 16 vCPUs (AMD EPYC).", "PBEsol single point, with a search for lower electronic states, in the DFT code, 4 runs (187 to 188 atoms): 42 to 104 s each on one H200.", "RPBE single point, with a search for lower electronic states, in the DFT code, 3 runs (188 atoms): 41 to 120 s each on one H200.", "RPBE single point, with a search for lower electronic states, in the DFT code, 2 runs (187 atoms): 42 to 76 s each on one H100.", "r²SCAN relaxation, in which at least one calculation stopped for want of memory: 686 s on 16 vCPUs (AMD EPYC).", "PBEsol single point, with a search for lower electronic states, in the DFT code (187 atoms): 51 s on one H100."]}